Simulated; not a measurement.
{"series": "Permittivity and gap: rutile TiO₂ with 1 Al for Ti and 1 Ta for Ti in 8 formula units, in the lowest arrangement found, as a (101) film clamped to the lattice of an electrode", "what_changes": "the electrode", "about": "These values are gathered from the members' own records, and the series may have further members that aren't given here. A pair of members is compared in the methods that have both. The methods disagree on it if two put it in opposite orders, each by more than any stated margin, and it's otherwise too close to tell if one is within that margin. Signs are counted likewise. A percentage is null where the mean size is within the margin. Agreement between methods doesn't show that they're right.", "quantities": [{"quantity": "1000 over the static permittivity normal to the film", "methods_and_checks": ["DFT in VASP at 0 K, in small ordered cells, from structures that the learned potential PET-MAD proposed. Each functional has its own relaxations. A ferroelectric cell's permittivity is that of one frozen domain. So a dopant or strain that makes it more polar can lower it here, and yet raise it at room temperature, by bringing the Curie point nearer. No such permittivity has a check against measurements. Of the checks against measurements that bear on such cells, r²SCAN+rVV10 passed 1 and missed 4, as the members' records say. It missed the check of changes with doping and alloying. A doped cell is one arrangement in one shape of cell, either of which can decide the sign of a change. Undoped rutile TiO₂ is much too soft here. Its permittivity in r²SCAN+rVV10 is about 270 along a and 440 along c, against a measured 90 and 167 at room temperature, and 115 and 251 at 4 K (Samara and Peercy). So it probably turns polar too readily with strain or dopants. In PBEsol even the stress-free crystal distorts, by its vibration at (½, ½, ¼), which the real one doesn't."], "members": [{"member": "IrO₂", "note": "As the cell repeats, its added Al and Ta atoms form endless rows of sites under 4.7 Å apart. By formal charges, its ions' shifts give a polarisation in µC/cm² of 6.8 in r²SCAN+rVV10, 7.7 in PBEsol and 6.7 in the LDA. Its own record lists a doubt.", "r²SCAN+rVV10": 9.4, "PBEsol": 7.8, "LDA": 9.8}, {"member": "MoO₂", "note": "As the cell repeats, its added Al and Ta atoms form endless rows of sites under 4.7 Å apart. By formal charges, its ions' shifts give a polarisation in µC/cm² of 4.9 in r²SCAN+rVV10, 5.8 in PBEsol and 4.6 in the LDA. Its own record lists a doubt.", "r²SCAN+rVV10": 8.1, "PBEsol": 8.1, "LDA": 10.4}, {"member": "RuO₂", "note": "As the cell repeats, its added Al and Ta atoms form endless rows of sites under 4.7 Å apart. By formal charges, its ions' shifts give a polarisation in µC/cm² of 6.9 in r²SCAN+rVV10, 7.9 in PBEsol and 6.8 in the LDA. Its own record lists a doubt.", "r²SCAN+rVV10": 9.5, "PBEsol": 7.7, "LDA": 9.8}, {"member": "SnO₂", "note": "As the cell repeats, its added Al and Ta atoms form endless rows of sites under 4.7 Å apart. By formal charges, its ions' shifts give a polarisation in µC/cm² of 5.4 in r²SCAN+rVV10, 6.3 in PBEsol and 5 in the LDA. Its own record lists a doubt.", "r²SCAN+rVV10": 10.3, "PBEsol": 11.8, "LDA": 11.3}], "agreement": {"margin": 0.4, "all methods": {"on_each_member's_sign": {"agree": 4, "disagree": 0}, "on_each_pair's_order": {"agree": 3, "disagree": 2, "too_close_to_tell": 1}}, "PBEsol against r²SCAN+rVV10": {"on_each_member's_sign": {"agree": 4, "disagree": 0}, "on_each_pair's_order": {"agree": 3, "disagree": 0, "too_close_to_tell": 3}, "mean_difference": -0.475, "mean_absolute_difference_as_percent_of_the_mean_size": 13.1, "mean_absolute_difference_in_changes_between_members_as_percent_of_their_mean_size": 171.6}, "LDA against r²SCAN+rVV10": {"on_each_member's_sign": {"agree": 4, "disagree": 0}, "on_each_pair's_order": {"agree": 3, "disagree": 2, "too_close_to_tell": 1}, "mean_difference": 1.0, "mean_absolute_difference_as_percent_of_the_mean_size": 10.7, "mean_absolute_difference_in_changes_between_members_as_percent_of_their_mean_size": 98.5}}}, {"quantity": "1000 over the mean static permittivity", "methods_and_checks": ["DFT in VASP at 0 K, in small ordered cells, from structures that the learned potential PET-MAD proposed. Each functional has its own relaxations. A ferroelectric cell's permittivity is that of one frozen domain. So a dopant or strain that makes it more polar can lower it here, and yet raise it at room temperature, by bringing the Curie point nearer. No such permittivity has a check against measurements. Of the checks against measurements that bear on such cells, r²SCAN+rVV10 passed 1 and missed 4, as the members' records say. It missed the check of changes with doping and alloying. A doped cell is one arrangement in one shape of cell, either of which can decide the sign of a change. Undoped rutile TiO₂ is much too soft here. Its permittivity in r²SCAN+rVV10 is about 270 along a and 440 along c, against a measured 90 and 167 at room temperature, and 115 and 251 at 4 K (Samara and Peercy). So it probably turns polar too readily with strain or dopants. In PBEsol even the stress-free crystal distorts, by its vibration at (½, ½, ¼), which the real one doesn't."], "members": [{"member": "IrO₂", "note": "As the cell repeats, its added Al and Ta atoms form endless rows of sites under 4.7 Å apart. By formal charges, its ions' shifts give a polarisation in µC/cm² of 6.8 in r²SCAN+rVV10, 7.7 in PBEsol and 6.7 in the LDA. Its own record lists a doubt.", "r²SCAN+rVV10": 9.6, "PBEsol": 8.7, "LDA": 9.7}, {"member": "MoO₂", "note": "As the cell repeats, its added Al and Ta atoms form endless rows of sites under 4.7 Å apart. By formal charges, its ions' shifts give a polarisation in µC/cm² of 4.9 in r²SCAN+rVV10, 5.8 in PBEsol and 4.6 in the LDA. Its own record lists a doubt.", "r²SCAN+rVV10": 6.6, "PBEsol": 7.7, "LDA": 8.4}, {"member": "RuO₂", "note": "As the cell repeats, its added Al and Ta atoms form endless rows of sites under 4.7 Å apart. By formal charges, its ions' shifts give a polarisation in µC/cm² of 6.9 in r²SCAN+rVV10, 7.9 in PBEsol and 6.8 in the LDA. Its own record lists a doubt.", "r²SCAN+rVV10": 9.9, "PBEsol": 8.8, "LDA": 10.2}, {"member": "SnO₂", "note": "As the cell repeats, its added Al and Ta atoms form endless rows of sites under 4.7 Å apart. By formal charges, its ions' shifts give a polarisation in µC/cm² of 5.4 in r²SCAN+rVV10, 6.3 in PBEsol and 5 in the LDA. Its own record lists a doubt.", "r²SCAN+rVV10": 7.6, "PBEsol": 10.7, "LDA": 8.9}], "agreement": {"margin": 0.3, "all methods": {"on_each_member's_sign": {"agree": 4, "disagree": 0}, "on_each_pair's_order": {"agree": 3, "disagree": 2, "too_close_to_tell": 1}}, "PBEsol against r²SCAN+rVV10": {"on_each_member's_sign": {"agree": 4, "disagree": 0}, "on_each_pair's_order": {"agree": 3, "disagree": 2, "too_close_to_tell": 1}, "mean_difference": 0.55, "mean_absolute_difference_as_percent_of_the_mean_size": 18.4, "mean_absolute_difference_in_changes_between_members_as_percent_of_their_mean_size": 122.7}, "LDA against r²SCAN+rVV10": {"on_each_member's_sign": {"agree": 4, "disagree": 0}, "on_each_pair's_order": {"agree": 5, "disagree": 0, "too_close_to_tell": 1}, "mean_difference": 0.875, "mean_absolute_difference_as_percent_of_the_mean_size": 10.4, "mean_absolute_difference_in_changes_between_members_as_percent_of_their_mean_size": 51.3}}}, {"quantity": "the permittivity between fields of ±1 MV/cm normal to the film", "methods_and_checks": ["DFT in VASP at 0 K, in small ordered cells, from structures that the learned potential PET-MAD proposed. Each functional has its own relaxations. Of the checks against measurements that bear on such cells, r²SCAN+rVV10 passed none and missed 1, as the members' records say. A doped cell is one arrangement in one shape of cell, either of which can decide the sign of a change."], "members": [{"member": "IrO₂", "note": "As the cell repeats, its added Al and Ta atoms form endless rows of sites under 4.7 Å apart. Its own record lists a doubt.", "r²SCAN+rVV10": 104.0, "PBEsol": 125.0, "LDA": 102.0}, {"member": "MoO₂", "note": "As the cell repeats, its added Al and Ta atoms form endless rows of sites under 4.7 Å apart. Its own record lists a doubt.", "r²SCAN+rVV10": 98.8, "PBEsol": 106.0, "LDA": 92.6}, {"member": "RuO₂", "note": "As the cell repeats, its added Al and Ta atoms form endless rows of sites under 4.7 Å apart. Its own record lists a doubt.", "r²SCAN+rVV10": 103.0, "PBEsol": 124.0, "LDA": 101.0}, {"member": "SnO₂", "note": "As the cell repeats, its added Al and Ta atoms form endless rows of sites under 4.7 Å apart. Its own record lists a doubt.", "r²SCAN+rVV10": 96.2, "PBEsol": 96.1, "LDA": 86.8}], "agreement": {"margin": 3.1, "all methods": {"on_each_member's_sign": {"agree": 4, "disagree": 0}, "on_each_pair's_order": {"agree": 4, "disagree": 0, "too_close_to_tell": 2}}, "PBEsol against r²SCAN+rVV10": {"on_each_member's_sign": {"agree": 4, "disagree": 0}, "on_each_pair's_order": {"agree": 4, "disagree": 0, "too_close_to_tell": 2}, "mean_difference": 12.3, "mean_absolute_difference_as_percent_of_the_mean_size": 12.3, "mean_absolute_difference_in_changes_between_members_as_percent_of_their_mean_size": 279.3}, "LDA against r²SCAN+rVV10": {"on_each_member's_sign": {"agree": 4, "disagree": 0}, "on_each_pair's_order": {"agree": 4, "disagree": 0, "too_close_to_tell": 2}, "mean_difference": -4.9, "mean_absolute_difference_as_percent_of_the_mean_size": 4.9, "mean_absolute_difference_in_changes_between_members_as_percent_of_their_mean_size": 95.7}}}, {"quantity": "the gap, in eV", "methods_and_checks": ["DFT in VASP at 0 K, in small ordered cells, from structures that the learned potential PET-MAD proposed. Each functional has its own relaxations, but for the hybrids and any G₀W₀, which are on the r²SCAN+rVV10 structures. Of the checks against measurements that bear on such cells, HSE06 passed 1 and missed none, as the members' records say. A doped cell is one arrangement in one shape of cell, either of which can decide the sign of a change."], "members": [{"member": "IrO₂", "note": "As the cell repeats, its added Al and Ta atoms form endless rows of sites under 4.7 Å apart. Its own record lists a doubt.", "r²SCAN+rVV10": 2.4, "PBEsol": 2.03, "LDA": 2.0, "HSE06": 3.61, "dielectric-dependent hybrid": 3.37}, {"member": "MoO₂", "note": "As the cell repeats, its added Al and Ta atoms form endless rows of sites under 4.7 Å apart. Its own record lists a doubt.", "r²SCAN+rVV10": 2.56, "PBEsol": 2.21, "LDA": 2.12, "HSE06": 3.74, "dielectric-dependent hybrid": 3.63}, {"member": "RuO₂", "note": "As the cell repeats, its added Al and Ta atoms form endless rows of sites under 4.7 Å apart. Its own record lists a doubt.", "r²SCAN+rVV10": 2.4, "PBEsol": 2.03, "LDA": 2.01, "HSE06": 3.62, "dielectric-dependent hybrid": 3.38}, {"member": "SnO₂", "note": "As the cell repeats, its added Al and Ta atoms form endless rows of sites under 4.7 Å apart. Its own record lists a doubt.", "r²SCAN+rVV10": 2.49, "PBEsol": 2.19, "LDA": 2.08, "HSE06": 3.68, "dielectric-dependent hybrid": 3.57}], "agreement": {"margin": 0.02, "all methods": {"on_each_member's_sign": {"agree": 4, "disagree": 0}, "on_each_pair's_order": {"agree": 4, "disagree": 0, "too_close_to_tell": 2}}, "PBEsol against r²SCAN+rVV10": {"on_each_member's_sign": {"agree": 4, "disagree": 0}, "on_each_pair's_order": {"agree": 4, "disagree": 0, "too_close_to_tell": 2}, "mean_difference": -0.348, "mean_absolute_difference_as_percent_of_the_mean_size": 14.1, "mean_absolute_difference_in_changes_between_members_as_percent_of_their_mean_size": 40.4}, "LDA against r²SCAN+rVV10": {"on_each_member's_sign": {"agree": 4, "disagree": 0}, "on_each_pair's_order": {"agree": 5, "disagree": 0, "too_close_to_tell": 1}, "mean_difference": -0.41, "mean_absolute_difference_as_percent_of_the_mean_size": 16.6, "mean_absolute_difference_in_changes_between_members_as_percent_of_their_mean_size": 28.1}, "HSE06 against r²SCAN+rVV10": {"on_each_member's_sign": {"agree": 4, "disagree": 0}, "on_each_pair's_order": {"agree": 5, "disagree": 0, "too_close_to_tell": 1}, "mean_difference": 1.2, "mean_absolute_difference_as_percent_of_the_mean_size": 48.7, "mean_absolute_difference_in_changes_between_members_as_percent_of_their_mean_size": 24.6}, "dielectric-dependent hybrid against r²SCAN+rVV10": {"on_each_member's_sign": {"agree": 4, "disagree": 0}, "on_each_pair's_order": {"agree": 5, "disagree": 0, "too_close_to_tell": 1}, "mean_difference": 1.02, "mean_absolute_difference_as_percent_of_the_mean_size": 41.6, "mean_absolute_difference_in_changes_between_members_as_percent_of_their_mean_size": 73.7}}}]}